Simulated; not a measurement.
{"formula": "TiO2", "space_group": "Pbca", "property": "point defect", "of": {"defect": "O vacancy", "site": ["O", "8c", 0.1829, 0.5103, 0.3511]}, "method": {"name": "DD-RSH-CAM supercell at one k-point, with the atoms held where r²SCAN left them after a search in PBEsol, and corrected for its size", "program": "VASP 6.6.1, with our DFT code for the band gap and the permittivities, and pydefect 0.10.1 for the correction", "known_error": "Seven anion vacancies' levels were 0.2 eV from measured ones on average."}, "notes": ["A shallow level's depth isn't the hybrid's own, since the model takes its mass and permittivity from the study in r²SCAN.", "The remaining notes are on the crystal's structure and ground state.", "The gap in r²SCAN is typically 20 to 30% too narrow, by our tests."], "caution": "Some of these results are doubtful; see the notes after them.", "values": {"host_band_gap_eV": 4.68, "stable_charges": [2, 1, 0], "further_charges_may_be_stable": true, "transition_levels": [{"charges": "+2/+1", "above_valence_band_eV": 4.66, "below_conduction_band_eV": 0.02, "kind": "shallow donor"}, {"charges": "+1/0", "above_valence_band_eV": 4.68, "below_conduction_band_eV": 0.0, "kind": "shallow donor"}]}, "structure": {"cell": {"a": 5.135, "b": 9.189, "c": 5.454}, "sites": [["Ti", "8c", 0.1382, 0.129, 0.0944], ["O", "8c", 0.0353, 0.7302, 0.11], ["O", "8c", 0.1829, 0.5103, 0.3511]], "relaxed_in": "r²SCAN", "starting_structure": "a measured one from the Crystallography Open Database"}, "ground_state": {"method": "r²SCAN", "program": "our DFT code", "energy_above_hull_meV_per_atom": 0, "magnetic_order": "none"}, "notes_on_the_results": {"notes": ["Charges from +2 to 0 were calculated, in a supercell of 96 atoms whose images lie 10.7 Å apart. There, at one mean-value k-point, away from Γ, VASP relaxed six defect structures with PBEsol, and then, with r²SCAN, the best at each charge that the defect held. A relaxation stops, often at its first step in the second functional, once it is predicted to gain under 4 meV more in the first or 8 meV in the second, and that gain is counted. One that runs out of steps may have up to 50 meV left. The size correction (after Kumagai and Oba) uses a static permittivity of 51 to 78 by axis. Of two sites it is on the one that is lowest at a charge of +2, by 0.40 eV in PBEsol. Its other charges were started only there, and on another site its levels may differ.", "VASP then ran DD-RSH-CAM on two of the defect's structures and on the perfect cell, with the atoms held. Those are the states that were stable in r²SCAN or might become so, and the hybrid hasn't tested any other charge. The valence-band top is the perfect cell's highest level, moved by r²SCAN's step from its k-point to the true top, and the gap of 4.7 eV is DD-RSH-CAM's by our DFT code. DD-RSH-CAM's share of exact exchange falls from 100% at short range to 16% at long range, which is the inverse of the crystal's electronic permittivity, and is half way between at 0.3 Å. Where a band edge is made of d levels whose shell isn't full, DD-RSH-CAM's gap can be far too wide: by 1 to 3 eV in the monoxides from MnO to NiO (Liu et al., 2020, J. Phys.: Condens. Matter 32, 015502). In our tests it is 0.7 eV too wide in TiO₂, whose shell is empty, and in LiCoO₂, whose cobalt has no moment, it is 6.5 eV where HSE06 gives 4.2.", "As the Fermi level rises through the gap, the defect's charge goes from +2 to +1, then 0. (+2/+1) is shallow: no deeper state of its electron was found, and a hydrogen-like model with a calculated band mass of 1.6 free-electron masses binds it by roughly 0.023 eV. (+1/0) is shallow: no deeper state of its electron was found, and a hydrogen-like model with a calculated band mass of 1.6 free-electron masses binds it by under 0.01 eV. No negative state was found to be stable in the gap.", "Counting from the valence-band top, the study from r²SCAN's energies, in HSE06's gap of 3.9 eV, has (+2/+1) shallow, about 0.023 eV from the conduction-band bottom by a hydrogen-like model; (+1/0) shallow, under 0.01 eV from the conduction-band bottom by a hydrogen-like model.", "At a charge of +2, its 3 nearest Ti (at first 1.86 to 2.00 Å away) move about 0.25 Å outwards.", "In DD-RSH-CAM some of the charge is in a band at a charge of +1, so that state is left out.", "No run was made at a negative charge, since the search stops where PBEsol shows no level of the defect's own for more electrons, so such a state isn't ruled out.", "These further numbers aren't settled. A state at a charge of +1 isn't counted, since some of the charge is in a band. If it is counted, then by DD-RSH-CAM's own states, at +2 and +1, (+2/+1) lies 0.29 eV below the conduction-band bottom. The energy of so spread an electron depends on the cell. At its one k-point, the perfect crystal's lowest empty level lies 0.01 eV above the conduction-band bottom, and the electron gains up to 0.28 eV by exchange with itself.", "Another form of this crystal is 5 meV per atom lower, so this one may be unstable to a distortion that this supercell can't hold."]}, "run_times": {"this_property": ["Our DFT code, r²SCAN DFPT permittivity and Born charges with their ground state (24 atoms, 72 k-points, further k-points of its own for the field's response): 14 s on 16 vCPUs (AMD EPYC).", "Our DFT code, RPA@r²SCAN dielectric matrix at one q-point with its ground state (24 atoms, 4 k-points, 1,074 empty bands, 150 eV screening cutoff): 35 s on 16 vCPUs (AMD EPYC).", "Our DFT code, DD-RSH-CAM single point (24 atoms, 54 k-points): 77 s on 16 vCPUs (AMD EPYC).", "Our DFT code, DD-RSH-CAM's screened stand-in single point with band energies (24 atoms, 54 k-points, bands at 1 k-point): 2.4 min on 16 vCPUs (AMD EPYC).", "Our DFT code, r²SCAN single point (24 atoms, 36 k-points): 10 s on 4 vCPUs (AMD EPYC).", "Our DFT code, HSE06 single point with band energies (24 atoms, 54 k-points, bands at 1 k-point): 77 s on 16 vCPUs (AMD EPYC).", "Our DFT code, r²SCAN single point with band energies (24 atoms, 72 k-points, bands at 4 k-points): 15 s on 4 vCPUs (AMD EPYC).", "Our DFT code, r²SCAN DFPT Γ-point phonons, permittivity and Born charges with their ground state (24 atoms, 72 k-points, further k-points of its own for the field's response): 79 s on 16 vCPUs (AMD EPYC).", "pydefect, finite-size charge corrections, 11 runs: 2 to 3 s each on 4 vCPUs, summing to 29 s.", "Its runs, timed or not, include those on the perfect crystal, and the semilocal search for the defect's structures."]}}